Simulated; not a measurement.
{"formula": "BiGaO3", "space_group": "Cm", "property": "Pockels effect", "method": {"name": "r²SCAN perturbation theory for χ⁽²⁾, the Raman tensors, the Born charges and the vibrations at Γ, in a clamped cell at 0 K and at low optical frequency", "program": "The DFT code, with our own scripts for combining those by Veithen, Gonze and Ghosez's formula", "known_error": "In our tests on ten bulk crystals with gaps over 1.5 eV in r²SCAN, a main entry was typically 16% from the measured one and 0.6 to 1.3 times it, but three or four times off against films of AlN and GaN, and other entries were rougher."}, "notes": ["r is in Voigt's notation, with x along a, y along b and z normal to both. Symmetry gives the entries that aren't listed, and all change sign in the inverted crystal.", "Each largest value is over all polarisations of the light and directions of the field. The field's sense, which isn't given, is the one that makes r positive, and its parts' signs follow that.", "A field E changes the refractive index n by −n³rE/2.", "The electrons' and the ions' parts are given for the six largest entries only.", "Where a cation has a lone pair, as Pb, Bi and Sn can, r²SCAN can greatly overstate the polar distortion, as it did in PbTiO₃ and Sn₂P₂S₆.", "The tests that give the known error had no compound of Bi.", "The values leave out spin–orbit coupling.", "The remaining notes are on the crystal's structure and ground state.", "With spin–orbit coupling a gap in r²SCAN is usually too narrow, so it needn't be nearer the real one than the gap without."], "caution": "The crystal's structure or ground state is in some doubt; see the notes after the results.", "structure": {"cell": {"a": 5.256, "b": 5.232, "c": 4.744, "beta": 92.81}, "sites": [["Bi", "2a", 0, 0, 0], ["Ga", "2a", 0.4519, 0, 0.5629], ["O", "2a", 0.4249, 0, 0.178], ["O", "4b", 0.1993, 0.247, 0.6998]], "relaxed_in": "r²SCAN", "starting_structure": "a calculated one from the Open Quantum Materials Database"}, "values": {"largest_r_pm_per_V": 24.9, "largest_n3r_pm_per_V": 292, "largest_n3r_over_the_permittivity_along_the_field_pm_per_V": 9.58, "of_the_largest_r": {"light_polarised": "at θ = 68° from z and φ = 130° from x", "field": "at θ = 90° from z and φ = −61° from x", "electrons_part_pm_per_V": 1.7, "ions_part_pm_per_V": 23.2, "clamped_permittivity_along_the_field": 54.4, "vibrations_that_give_most": [{"frequency_cm-1": 89, "part_pm_per_V": 15.8, "kinetic_energy": "42% on O, 32% on Bi and 25% on Ga"}, {"frequency_cm-1": 113, "part_pm_per_V": 3.54, "kinetic_energy": "40% on Ga, 36% on Bi and 24% on O"}]}, "of_the_largest_n3r_over_the_permittivity": {"light_polarised": "at θ = 79° from z and φ = 129° from x", "field": "at θ = 33° from z and φ = 154° from x", "refractive_index": 2.294, "r_pm_per_V": 11.0, "electrons_part_pm_per_V": 1.14, "ions_part_pm_per_V": 9.91, "clamped_permittivity_along_the_field": 13.9, "vibrations_that_give_most": [{"frequency_cm-1": 89, "part_pm_per_V": 4.06, "kinetic_energy": "42% on O, 32% on Bi and 25% on Ga"}, {"frequency_cm-1": 417, "part_pm_per_V": 1.94, "kinetic_energy": "82% on O and 16% on Ga"}]}, "r_pm_per_V": {"r62": 17.3, "r11": 13.6, "r42": -13.5, "r21": 12.1, "r33": -2.13, "r31": 2.05, "r51": -1.84, "r13": 1.1, "r23": -0.49, "r53": -0.32}, "electrons_parts_pm_per_V": {"r62": 1.18, "r11": 1.2, "r42": -0.69, "r21": 1.14, "r33": -0.39, "r31": -0.19}, "ions_parts_pm_per_V": {"r62": 16.1, "r11": 12.4, "r42": -12.8, "r21": 10.9, "r33": -1.74, "r31": 2.24}, "refractive_indices_for_light_polarised": {"at θ = 13° from z and φ = 180° from x": 2.109, "at θ = 77° from z and φ = 0° from x": 2.32, "along b": 2.322}}, "ground_state": {"method": "r²SCAN", "program": "dft", "energy_above_hull_meV_per_atom": 28, "magnetic_order": "none"}, "notes_on_the_results": {"notes": ["The electrons' response keeps r²SCAN's own gap, which is about 2.8 eV on its k-mesh, though a mesh can miss the band edges. The cell is clamped, as above its acoustic resonances, so the part that a piezoelectric strain adds is left out.", "The product n³r is largest for about the same light and field as r.", "The remaining notes are on the crystal's structure and ground state.", "The crystal's relaxation moved far from the starting structure.", "Another structure of this formula, a measured one (COD 4002370) in space group Pcca, lies 13 meV per atom below the crystal.", "Without spin–orbit coupling, a wide gap in r²SCAN of an oxide of Bi is typically within about 10% of the measured edge of absorption."]}, "run_times": {"this_property": ["r²SCAN DFPT Raman tensors and χ⁽²⁾ with their ground state (5 atoms, 100 k-points, 384-point k-mesh for the density and further k-points of its own for the field's response): 39 s on 16 vCPUs (AMD EPYC).", "r²SCAN DFPT Γ-point phonons, permittivity and Born charges with their ground state (5 atoms, 144 k-points, further k-points of its own for the field's response): 10 s on 16 vCPUs (AMD EPYC).", "Together these used 13 vCPU-minutes."]}}